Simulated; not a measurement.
{"formula": "PbBrCl", "space_group": "R-3m", "property": "relaxed structure and formation energy", "method": {"name": "r²SCAN+rVV10", "program": "dft", "known_error": "On layered crystals in our tests, it missed measured formation enthalpies by 0.08 eV per atom and volumes by 1.9% on average. Its competing phases and elements may have used any of our builds. Put on one zero, their energies agreed within 0.13 meV per atom in nine of ten, but about one magnetic run in fifty ended in another state."}, "notes": ["A learned potential took the relaxation's first steps, and DFT finished it. No distortion of lower symmetry was looked for, except any that an order of spins or orbitals brings, so the crystal may be unstable against one.", "The values with spin–orbit coupling rest on a further run, with no atom moved. All the others leave it out. In our tests on four compounds of Pb, formation energies lay 0.12 eV per atom below measured enthalpies on average without the coupling, and 0.03 below with it.", "The hull is built from a list of measured and predicted phases of these elements, in the same method. Most of those were relaxed by a learned potential and then loosely by DFT, which in a few left the potential's cell as it was.", "Without spin–orbit coupling, which lowers free atoms of Tl, Pb, Bi and Po, the cohesive energy is too high.", "A label such as Pb1 counts that element's sites, in the structure's order.", "The formation energy is relative to fcc Pb, solid Br₂ and Cl₂ molecules.", "Without spin–orbit coupling, the gap in r²SCAN+rVV10 of a halide of Tl or Pb is typically about 10% too narrow.", "With spin–orbit coupling a gap in r²SCAN+rVV10 is usually too narrow, so it needn't be nearer the real one than the gap without."], "structure": {"cell": {"a": 4.395, "c": 35.242}, "sites": [["Pb", "3a", 0, 0, 0], ["Pb", "3b", 0, 0, 0.5], ["Br", "6c", 0, 0, 0.214], ["Cl", "6c", 0, 0, 0.3741]], "relaxed_in": "r²SCAN+rVV10", "before_relaxation": {"source": "a calculated one from the Open Quantum Materials Database", "space_group": "R-3m", "cell": {"a": 4.434, "c": 38.114}, "sites": [["Pb", "3a", 0, 0, 0], ["Pb", "3b", 0, 0, 0.5], ["Br", "6c", 0, 0, 0.211], ["Cl", "6c", 0, 0, 0.3715]]}}, "values": {"formation_energy_eV_per_atom": -1.192, "energy_above_hull_meV_per_atom": 86, "cohesive_energy_eV_per_atom": 3.16, "band_gap_eV": 2.94, "gap_is_direct": false, "least_direct_gap_eV": 3.09, "density_g_per_cm3": 5.45, "volume_Å3_per_atom": 32.75, "magnetic_order": "none", "formation_energy_with_spin_orbit_eV_per_atom": -1.092, "band_gap_with_spin_orbit_eV": 2.42, "least_direct_gap_with_spin_orbit_eV": 2.55, "dimensions_of_bonding": 2, "is_polar": false, "nearest_neighbours_Å": {"Pb–Cl": 2.92, "Pb–Br": 3.04}, "neighbours": {"Pb1": "6 Cl at 2.92 Å [PbCl₆ octahedron, angles 82 to 98°]", "Pb2": "6 Br at 3.04 Å [PbBr₆ octahedron]", "Br": "3 Pb at 3.04 Å", "Cl": "3 Pb at 2.92 Å"}, "lowest_mixture_of_other_formulas": [{"formula": "PbBr2", "space_group": "Pnma", "share_of_atoms": 0.5, "formation_energy_eV_per_atom": -1.055, "structure_is_from": "the Materials Project"}, {"formula": "PbCl2", "space_group": "Pnma", "share_of_atoms": 0.5, "formation_energy_eV_per_atom": -1.464, "structure_is_from": "the Materials Project"}], "energy_above_that_mixture_meV_per_atom": 68}, "notes_on_the_results": {"notes": ["Through its 6 Cl, Pb1 shares edges with 6 Pb. Through its 6 Br, Pb2 shares edges with 6 Pb.", "The strongest bonds, judged by their lengths, form layers, and the shortest contact between those is Br–Cl at 3.76 Å.", "The crystal lies 86 meV per atom above another structure of this formula, one from the Materials Project in space group Pnma. That structure has a formation energy of −1.278 eV per atom and 27.1 Å³ per atom, and is listed with 12 atoms in its primitive cell. On its own mesh of k-points, that structure's gap is 3.9 eV in r²SCAN+rVV10. The Materials Project or the COD lists a sample in that space group.", "No moments survive from a start with parallel spins.", "The band gap is indirect, from a point near k = (0.31, 0.33, 1.17) to Γ. The least direct gap lies at Γ. Here k is in the reciprocal axes of the conventional cell."]}, "run_times": {"relaxation_and_ground_state": ["The learned potential PET-MAD, first guess at the structure, which DFT may not use (6 atoms): 11 s on 4 vCPUs (AMD EPYC).", "r²SCAN+rVV10 single point, 2 runs (6 atoms): 4 s (49 k-points) and 7 s (50 k-points, spin-polarised) on 4 vCPUs (Intel Xeon).", "r²SCAN+rVV10 relaxation (6 atoms, 50 k-points, 6 steps): 17 s on 4 vCPUs (Intel Xeon).", "r²SCAN+rVV10 relaxation (6 atoms, 242 k-points, 5 steps): 6 s on 16 vCPUs (Intel Xeon).", "r²SCAN+rVV10 single point with band energies, 2 runs (6 atoms, 64 k-points): 7 s (bands at 11 k-points) and 11 s (bands at 49 k-points) on 4 vCPUs (Intel Xeon).", "r²SCAN+rVV10+SOC single point with band energies (6 atoms, 49 k-points, bands at 10 k-points): 8 s on 4 vCPUs (Intel Xeon).", "r²SCAN+rVV10+SOC single point with band energies (6 atoms, 49 k-points, with a search for the band edges over many further k-points): 10 s on 16 vCPUs (Intel Xeon).", "Together these used 8.6 vCPU-minutes."]}}